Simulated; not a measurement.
{"formula": "Sr2Pt3O8", "space_group": "C2/m", "property": "electric field gradients and quadrupole couplings", "method": {"name": "r²SCAN", "program": "dft", "known_error": "In our tests on 74 crystals, 83 quadrupole couplings of various elements lay typically 10% from the measured ones, and within 25% four times in five, though small ones can be far off."}, "notes": ["The gradients are for atoms at rest. Vzz is the tensor's principal value of largest size. A coupling is the size of eQVzz/h, for the isotope's tabulated quadrupole moment Q (Stone, IAEA, INDC(NDS)-0833, 2021). A site's number counts its element's sites in the structure's order.", "Spin–orbit coupling is left out, which can move the gradients at and beside Pt. In our tests it moved some heavy elements' by next to nothing, and Bi's in Bi₂Se₃ by over half.", "The remaining notes are on the crystal's structure and ground state.", "In our tests on compounds of Rh, Ir, Pd, Pt or Au with oxygen or a halogen, the gap in r²SCAN was typically 30 to 50% narrower than HSE06's, which may itself be too wide."], "caution": "Some of these results are doubtful; see the notes after them.", "values": {"sites": {"Sr": {"Vzz_1e21_V_per_m2": -8.62, "asymmetry": 0.04, "isotope": "87Sr", "quadrupole_coupling_size_MHz": 63.6, "highest_NQR_line_MHz": 10.6}, "Pt1": {"Vzz_1e21_V_per_m2": null}, "Pt2": {"Vzz_1e21_V_per_m2": null}, "O1": {"Vzz_1e21_V_per_m2": -7.28, "asymmetry": 0.22, "Vzz_axis": "at 68° to its shortest bond (to Pt)", "isotope": "17O", "quadrupole_coupling_size_MHz": 4.51, "highest_NQR_line_MHz": 1.34}, "O2": {"Vzz_1e21_V_per_m2": -16.2, "asymmetry": 0.55, "Vzz_axis": "at 87° to its shortest bond (to Pt)", "isotope": "17O", "quadrupole_coupling_size_MHz": 10.0, "highest_NQR_line_MHz": 2.86}, "O3": {"Vzz_1e21_V_per_m2": -13.9, "asymmetry": 0.56, "Vzz_axis": "at 85° to its shortest bond (to Pt)", "isotope": "17O", "quadrupole_coupling_size_MHz": 8.6, "highest_NQR_line_MHz": 2.45}}}, "structure": {"cell": {"a": 11.575, "b": 6.306, "c": 5.37, "beta": 110.24}, "sites": [["Sr", "4i", 0.2802, 0, 0.8361], ["Pt", "2a", 0, 0, 0], ["Pt", "4h", 0, 0.2529, 0.5], ["O", "4i", 0.091, 0, 0.4016], ["O", "4i", 0.4031, 0, 0.5545], ["O", "8j", 0.1007, 0.2217, 0.8909]], "relaxed_in": "r²SCAN", "starting_structure": "a calculated one from the Alexandria database"}, "ground_state": {"method": "r²SCAN", "program": "dft", "energy_above_hull_meV_per_atom": 0, "magnetic_order": "none"}, "notes_on_the_results": {"notes": ["In 10²¹ V/m², Vzz comes out as +24.2 (asymmetry 0.17) at Pt1 and −16.5 (asymmetry 0.51) at Pt2. That isn't given as a value, since it's what is left of large parts that cancel, on which our codes have disagreed.", "By Löwdin's projections, O1's p orbital along the axis of Vzz holds 1.73 electrons, and the two across it 1.58 each on average; O2's p orbital along the axis of Vzz holds 1.89 electrons, and the two across it 1.50 each on average; O3's p orbital along the axis of Vzz holds 1.86 electrons, and the two across it 1.54 each on average. These counts move charge from anions to cations, so they compare only between sites with like neighbours, and to about 0.03 electron. In our tests such counts followed large changes of a gradient, but not always those of about 10%."]}, "run_times": {"this_property": ["r²SCAN single point with electric field gradients (13 atoms, 216 k-points): 17 s on 4 vCPUs (AMD EPYC).", "r²SCAN single point (13 atoms, 216 k-points): 22 s on 4 vCPUs (AMD EPYC).", "Together these used 2.6 vCPU-minutes."]}}